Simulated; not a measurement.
{"material": "amorphous Sc₀.₈Si₀.₂O₁.₆ on 4H-SiC", "family": "amorphous insulators on GaN and silicon carbide", "design": {"channel": "4H-SiC", "host": "Sc", "guest": "Si", "share": 0.2, "nitrogen": 0}, "what": "band alignment of amorphous Sc₀.₈Si₀.₂O₁.₆ on 4H-SiC(0001)", "method": "The line-up is the mean of 10 stacks in r²SCAN, and the insulator's edges are the median of 6 vibrating cells in dielectric-dependent PBE0. All were quenched with the learned potential PET-MAD. The channel's edges are HSE06's, with spin–orbit coupling. The code is our DFT code, but for the channel's lattice and spin–orbit shift and the permittivity, which are VASP's. The interfaces are abrupt, with no interlayer. A stack has a gap if r²SCAN gives it over 0.3 eV at its one k-point. The others are averaged in, and the barriers are unsound if they are the majority. VASP is version 6.6.1, in our patched build r9 for the channel, and our patched build r10 for the permittivity. Stacks and cells of the glass are tested by their structures, with limits of our own, and those that fail are left out of the means. A stack fails if no chain of bonds leads through its insulator, if it holds a molecule of N₂, or if it partly crystallised. A cell of the glass fails for either of the last two reasons, and also counts as partly crystallised if neighbouring cations' bond-order vectors q₆ overlap by over 0.5 on average. One with a bond between two anions is also run in r²SCAN on 2×2×2 k-points, and fails unless it has a gap of at least 0.5 eV there. Any that fail several tests are counted under only one. The method's own check against measurements was made without these tests. PET-MAD gives forces in two ways, as the gradient of its energy and by a quicker direct prediction, which needn't agree with it. The glass alone was quenched with the gradient. The stacks, and the glasses in the method's own check against measurements, were quenched with the direct forces. On average, the middles of the stacks' films are 83% as dense as the glass. The optical permittivity is from r²SCAN in VASP.", "check_against_measurements": {"summary": "Barriers for holes were compared with 18 photoemission values from three groups, mostly of simple oxides on GaN. A change of insulator within one group's values was 0.63 eV off, against 1.03 eV for predicting no change, but among the metal oxides alone it was hardly better than predicting no change. Barriers for electrons failed the same check (1.6 eV off, no better than no change), and oxynitrides, the interface's own dipole and the other properties are unchecked.", "properties": {"barrier for holes": {"bar": "missed, with an error in a change of 0.63 eV, where 0.5 was allowed and predicting no change gives 1.03", "least_change_taken_as_resolved": "0.65 eV"}}, "failed": {"barrier for electrons": "an error in a change of 1.63 eV, against a bar of 0.50 and 1.60 for predicting no change"}}, "known_limit": "Against 12 measured cases on GaN and SiC, ten of this method's conduction edges were within about 0.8 eV, as often high as low. MgO's was about 3 eV too low, and that of an oxide of Al and Ti 1.5 eV too high. So a change in the barrier for electrons between insulators was no better than predicting none.", "caveats": ["By our own rule, a cell is partly crystallised if its cations' strongest Bragg peak is over half a perfect crystal's. Glassy ones have 0.15 to 0.4 of it, and some lie between.", "The hybrid's gaps of these glasses can miss those of real films by about 2 eV either way. Silica's is 9.9 eV against a measured 8.9 (Afanas'ev and Stesmans, 2000), and MgO's barriers on GaN are 2.3 eV for holes and 0.1 for electrons, against a measured 1.2 and 2.8 (Supardan and colleagues, 2019)."], "percent_of_stacks_with_a_gap": 100.0, "channel_gap_ev": 3.137, "values": {"electron_barrier_ev": 1.026, "hole_barrier_ev": 2.154, "insulator_gap_ev": 6.317, "density_g_cm3": 3.435, "optical_permittivity": 3.733}, "standard_errors_of_sampling": {"electron_barrier_ev": 0.132, "hole_barrier_ev": 0.115, "insulator_gap_ev": 0.137, "density_g_cm3": 0.046, "optical_permittivity": 0.043}, "tests_of_the_structures": {"stacks": {"calculated": 10, "passed": 10}, "cells_of_the_glass": {"calculated": 6, "passed": 6}}, "definitions": "The barrier for holes is the channel's valence edge less the insulator's, and that for electrons is the insulator's conduction edge less the channel's. By our own rule, the glass's valence edge passes over one filled level for every 20 anions, which in oxides usually puts it 0.2 to 0.7 eV under the highest, and with nitrogen can put it further. Its conduction edge passes over up to as many empty levels that are spread over fewer than ten atoms.", "run_times": ["r²SCAN and HSE06 on the channel's crystal in our DFT code (8 atoms): 8 s on 16 vCPUs (Intel Xeon).", "melt and quench of the insulator on the channel with PET-MAD, 10 runs (284 atoms): 1,145 to 1,825 s each on 16 vCPUs (AMD EPYC, Intel Xeon).", "r²SCAN relaxation of the stack in our DFT code, 10 runs (380 atoms): 233 to 642 s each on 16 vCPUs (Intel Xeon).", "melt, quench and vibrations of the glass with PET-MAD, on its energy's gradient, 6 runs (104 atoms): 3,682 to 3,884 s each on 4 vCPUs (AMD EPYC).", "r²SCAN relaxation of the glass in our DFT code, 6 runs (104 atoms): 75 to 709 s each on 16 vCPUs (AMD EPYC, Intel Xeon).", "levels of the glass in our DFT code, once with HSE06 and twice with dielectric-dependent PBE0, 6 runs (104 atoms): 273 to 577 s each on 16 vCPUs (AMD EPYC, Intel Xeon)."]}